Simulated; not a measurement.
{"what": "Modifying a surface, as before an etch: added H, on bare TiN(100)", "coverage": "1 H atom in the cell, which is 1.4 per nm², or 1/8 for each (1×1) cell of the unreconstructed face", "series": "The coverage changes, through 1, 2, 4, 6, 8, 12 and 16 in the cell.", "method": "Plane-wave PAW DFT in our DFT code, with a smooth cutoff centred on 570 eV, a shifted 4×4 mesh, a dipole correction, and Gaussian smearing of 0.2 eV, extrapolated to zero. Slabs and gases were relaxed in r²SCAN+rVV10. RPBE and rev-vdW-DF2 are single points on the r²SCAN+rVV10 structures and lattice, and of those only rev-vdW-DF2 has dispersion. The cell keeps the untreated lattice, so a modified layer can be strained. Energies have no zero-point, thermal or spin–orbit terms, and none is a barrier. Each slab's energy had a search for lower electronic states, spin-polarised ones included. Each gas is the lowest of a few shapes, in each functional's own lowest spin, which needn't be the measured ground state.", "starting_surface": "Ti₃₂N₃₂, over 71.4 Å². The slab was cut from the bulk crystal, with 4 atomic layers. The lowest 2 are held at the bulk's places.", "search": "Basin hopping with short anneals, on the learned potentials PET-MAD-XS and PET-MAD-S (1.6), which have no spin, tried 6,258 structures, with the added atoms on the surface, in its bonds and beneath it. The lowest structures with other added elements were also tried here, first on a learned potential. The surface's own atoms could move, but none was added or lost. A structure didn't count if a molecule had come off (but for a hydride that hydrogen bonds hold), if two like added atoms had bonded, if one lay among the held atoms, or if it stood over 6 Å above the starting top. DFT calculated 2 of them and relaxed 1, with PET-MAD-S choosing the optimiser's steps. DFT ranked them without spin, apart from the few that had a search for lower states. The lowest in this cell needn't be the real surface's form, nor one that it can reach.", "known_errors": "This surface's values haven't been checked against measurements. On elemental metals, r²SCAN+rVV10 overbound 14 measured adatoms by a mean 12% of their bonds (0.41 eV), and RPBE erred by 5%. Against nine measured enthalpies of reactions among main-group gases, the bare electronic energies were off by a mean 2% (0.16 eV) in r²SCAN+rVV10, 8% in RPBE, 5% in rev-vdW-DF2 and 2% in HSE06. Against four of tungsten's fluorides, which also lack spin–orbit coupling, r²SCAN+rVV10 overbound by a mean 7% (0.9 eV). Removal energies haven't been checked against measurements, and aren't etch rates. They can jump by several eV between coverages, with how well the hole heals. Of about 1,600 whose remaining atoms another calculation also reached, a fifth were over 10% lower with the rest in its lowest known form. RPBE's removal energies can be far below the others'. In one test each on Si, TiN and HfO₂, relaxing the slabs in RPBE at its own volume raised them by 1, 5 and 19% (up to 0.65 eV), which closed under a fifth of that difference. A second search, twice as hard and from another seed, ended over 0.05 eV a cell above or below the first in 3 of 78 plain overlayers, and in 33 of 76 rebuilt layers. Those 33 differed by a median 3% of the mean reaction energy (0.04 eV), and four by over 10%. On the same structures and one k-point, VASP differed from our DFT code by a mean 0.7% in both 173 reaction energies (0.01 eV) and 100 removal energies (0.03 eV). We relaxed six structures on this face again in r²SCAN+rVV10, on a slab with two more free layers. That raised their mean reaction energies by 1 to 5% (0.05 to 0.13 eV), and moved their changes of the work function by at most 4%.", "lowest_structure_in_r²SCAN+rVV10": "The added atoms lie on the surface, and break none of its back bonds.", "reaction_energies_eV (negative is downhill)": [{"reaction": "1/2 H₂(g) → H(surface)", "mean_from_the_starting_surface": {"r²SCAN+rVV10": 0.11, "RPBE": 0.33, "rev-vdW-DF2": 0.26}, "methods_on_its_sign": "they agree"}, {"reaction": "H(g) → H(surface)", "mean_from_the_starting_surface": {"r²SCAN+rVV10": -2.22, "RPBE": -1.95, "rev-vdW-DF2": -2.17}, "methods_on_its_sign": "they agree"}], "taking_off_an_atom": {"about": "The energy to take one atom of the surface into the gas, alone or with ligands from within 5 Å. PET-MAD-S ranked up to 12 unlike atoms that have enough within that reach, mostly with only their own and the nearest others, and DFT relaxed what the easiest of those left behind. That had no further search, so each value is an upper bound on its reaction's energy in this cell. A lone atom was taken from a modified site. Bonds and moves are net changes, since a like atom can drop into the hole. Only these products were tried.", "from_this_surface": [{"leaves_as": "TiH(g)", "its_unpaired_electrons_in_r²SCAN+rVV10": 3, "energy_eV": {"r²SCAN+rVV10": 8.02, "RPBE": 7.24, "rev-vdW-DF2": 8.37}, "methods_on_the_sign": "they agree", "bonds_cut": {"Ti–N": 5}, "its_ligands": "It had 1 of its 1 ligand already.", "atoms_tried": 2, "largest_move_of_the_rest_Å": 0.1}], "from_the_starting_surface": [{"leaves_as": "Ti(g)", "its_unpaired_electrons_in_r²SCAN+rVV10": 4, "energy_eV": {"r²SCAN+rVV10": 8.52, "RPBE": 8.07, "rev-vdW-DF2": 9.17}, "methods_on_the_sign": "they agree", "bonds_cut": {"Ti–N": 5}, "atoms_tried": 1, "largest_move_of_the_rest_Å": 0.13}]}, "the_modified_layer": {"about": "All in r²SCAN+rVV10, as means over each group. For the surface's own atoms, two numbers are the values before and after the modification. Bonds are judged by distance. A back bond joins two of the starting surface's atoms, other than H and terminal groups, and counts as broken once it's 25% longer or another atom has gone into it. ICOHP (more negative for a stronger covalent bond, and not a bond energy) and the bond order ICOBI come from our DFT code's own, still provisional projection, and compare only between bonds of the same elements. Bader's charges are left out where their basins are in doubt. Löwdin's depend on the projection, and show only trends.", "added_atoms": [{"atoms": "1 H, bonded to 1 Ti", "height_over_those_Å": 1.76, "Bader_charge_e": -0.53, "Löwdin_charge_e": -0.33, "H–Ti": {"length_Å": 1.757, "ICOHP_eV": -3.38, "ICOBI": 0.71}}], "lowest_and_highest_added_atom_over_the_starting_top_Å": [1.83, 1.83], "mean_distance_to_the_nearest_like_added_atom_Å": {"H": 8.45}, "the_surface's_atoms": [{"atoms": "1 Ti, bonded to 1 H of the added atoms", "rise_Å": 0.23, "Bader_charge_e": [1.84, 1.92], "change_of_Löwdin_charge_e": 0.01, "back_bonds_an_atom": {"before": 5.0, "kept": 5.0}, "kept_back_bonds": {"to": "N", "length_Å": [2.092, 2.145], "ICOHP_eV": [-3.52, -3.07], "ICOBI": [0.578, 0.486]}}], "broken_back_bonds_in_the_cell": 0}, "levels_eV": {"work_function_before_and_after": {"r²SCAN+rVV10": [2.8, 3.64], "RPBE": [2.63, 3.49], "rev-vdW-DF2": [3.19, 3.96]}, "its_change": {"r²SCAN+rVV10": 0.84, "RPBE": 0.85, "rev-vdW-DF2": 0.77}}, "other_structures": {"others_that_r²SCAN+rVV10_relaxed_to_within_0.01_to_0.2_eV_a_cell": 0}, "structure": {"about": "Relaxed in r²SCAN+rVV10, in Cartesian Å, and without its 32 deepest atoms.", "cell": [[8.449, 0.0, 0.0], [0.0, 8.449, 0.0], [0.0, 0.0, 26.0]], "added": ["H 0.00 4.22 10.21"], "others": ["Ti 0.00 4.22 8.46", "N 2.11 0.00 8.38", "N 4.22 2.12 8.38", "N 4.22 6.33 8.38", "N 6.34 0.00 8.38", "N 6.33 4.22 8.35", "N 0.00 2.10 8.35", "N 2.12 4.22 8.35", "N 0.00 6.35 8.35", "Ti 2.11 2.11 8.24", "Ti 2.11 6.34 8.24", "Ti 6.34 6.34 8.24", "Ti 6.34 2.11 8.24", "Ti 4.22 0.00 8.23", "Ti 0.00 0.00 8.22", "Ti 4.22 4.22 8.22", "N 2.11 6.34 6.24", "N 2.11 2.11 6.24", "N 6.34 2.11 6.24", "N 4.22 4.22 6.24", "N 6.34 6.34 6.24", "N 0.00 0.00 6.24", "N 4.22 0.00 6.24", "N 0.00 4.22 6.24", "Ti 6.34 0.00 6.22", "Ti 4.22 6.34 6.22", "Ti 2.11 0.00 6.22", "Ti 4.22 2.11 6.22", "Ti 6.38 4.22 6.22", "Ti 0.00 2.15 6.22", "Ti 0.00 6.30 6.22", "Ti 2.07 4.22 6.22"]}, "run_times": ["r²SCAN+rVV10 relaxation of the starting surface in our DFT code, with other functionals' single points (64 atoms): 906 s on 16 vCPUs (AMD EPYC).", "r²SCAN+rVV10 relaxations of a gas in our DFT code, with other functionals' single points, 4 runs (1 to 2 atoms): 29 to 7,010 s each on 8 vCPUs (AMD EPYC, Intel Xeon).", "relaxations with the treatment undone, on the learned potential PET-MAD-S (1.6): 21 s on 32 vCPUs (Intel Xeon 6975P-C).", "r²SCAN+rVV10 relaxations of the surfaces that products leave behind, in our DFT code, with other functionals' single points, 2 runs (63 atoms): 399 to 968 s each on 32 vCPUs (AMD EPYC, AMD EPYC 9755).", "basin hopping on the learned potentials PET-MAD-XS and PET-MAD-S (1.6), 2 runs (65 atoms): 492 to 581 s each on 16 vCPUs (AMD EPYC).", "r²SCAN+rVV10 relaxations of a coverage's candidates in our DFT code, with other functionals' single points (65 atoms): 1,838 s on 32 vCPUs (Intel Xeon).", "relaxations with a learned potential, and not DFT (65 atoms): 1 s on one shared H100.", "a look for atoms to remove, on the learned potential PET-MAD-S (1.6): 16 s on 32 vCPUs (AMD EPYC 9755)."]}